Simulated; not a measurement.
{"formula": "CeUSbN2", "space_group": "I4mm", "property": "electric field gradients and quadrupole couplings", "method": {"name": "r²SCAN", "program": "dft", "known_error": "In our tests on 74 crystals, none a known magnet or with a U, 83 quadrupole couplings lay typically 10% from the measured ones, but small ones can be far off, and in four salts with nearly degenerate d orbitals Fe's Mössbauer splittings were mostly 1.6 to 3 times too large."}, "notes": ["The gradients are for atoms at rest. Vzz is the tensor's principal value of largest size. A coupling is the size of eQVzz/h, for the isotope's tabulated quadrupole moment Q (Stone, IAEA, INDC(NDS)-0833, 2021).", "Spin–orbit coupling is left out, which can move the gradients at and beside Ce, U and Sb. In our tests it moved some heavy elements' by next to nothing, and Bi's in Bi₂Se₃ by over half.", "The gradients are those of the magnetic state, whose order, uneven filling of the orbitals or slight distortion can give a site a gradient or an asymmetry that the structure's symmetry forbids. Where it makes a site's atoms differ, the largest is given. An NQR line leaves out the hyperfine field of that order, which would split it.", "The remaining notes are on the crystal's structure and ground state.", "r²SCAN leaves the 4f electron of trivalent Ce at the Fermi level, which can make an insulator a metal. A partly filled 4f shell has several states in r²SCAN, and a calculation can end in one that is up to 0.1 eV per atom above the lowest.", "A partly filled 5f shell has several states in r²SCAN, and a calculation can end in one that is up to 0.1 eV per atom above the lowest, with another gap and another ranking of the magnetic orders. In our tests, r²SCAN's volumes for metals with moments on uranium ran from 4% too small to 7% too large. In our tests against measurement, r²SCAN bound U₂N₃ too strongly, by 0.12 to 0.15 eV per atom, though it had UN's formation energy right.", "DFT can miss strong correlation in the 5f bands of uranium, so the real states at the Fermi level may be quite different.", "The ground state's two gaps alone don't show whether spin–orbit coupling has inverted the bands.", "r²SCAN can give a metal moments that are too large, or that the real one lacks, and can choose the wrong order."], "caution": "Some of these results are doubtful; see the notes after them.", "values": {"sites": {"Ce": {"Vzz_1e21_V_per_m2": null}, "U": {"Vzz_1e21_V_per_m2": null}, "Sb": {"Vzz_1e21_V_per_m2": -9.86, "asymmetry": 0.0, "Vzz_axis": "along c", "isotope": "121Sb", "quadrupole_coupling_size_MHz": 130, "highest_NQR_line_MHz": 38.9}, "N": {"Vzz_1e21_V_per_m2": -0.73, "asymmetry": 0.06, "isotope": "14N", "quadrupole_coupling_size_MHz": 0.359, "highest_NQR_line_MHz": 0.274}}}, "structure": {"cell": {"a": 3.907, "c": 12.713}, "sites": [["Ce", "2a", 0, 0, 0], ["U", "2a", 0, 0, 0.3192], ["Sb", "2a", 0, 0, 0.6597], ["N", "4b", 0, 0.5, 0.3993]], "relaxed_in": "r²SCAN", "starting_structure": "a calculated one from the Alexandria database"}, "ground_state": {"method": "r²SCAN", "program": "dft", "energy_above_hull_meV_per_atom": 0, "magnetic_order": "antiferromagnetic"}, "notes_on_the_results": {"notes": ["In 10²¹ V/m², Vzz comes out as +4.28 (asymmetry 0.00) at Ce and +22.7 (asymmetry 0.00) at U. That isn't given as a value, since the f shell may be partly filled, and this calculation can't be relied on for which of its orbitals are filled.", "By Löwdin's projections, Sb's p orbital along the axis of Vzz holds 1.23 electrons, and the two across it 1.18 each on average. These counts move charge from anions to cations, so they compare only between sites with like neighbours, and to about 0.03 electron. In our tests an imbalance of under 0.2 electron followed the gradient poorly.", "At N, a coarser mesh of k-points may change the gradient by up to a quarter, or by 0.04 × 10²¹ V/m² where it is small.", "The remaining notes are on the crystal's structure and ground state.", "The ground state's moments on uranium are the spins alone, without the orbital moments that spin–orbit coupling brings. The real moments on uranium, and their order, may be quite different, and in many such metals they vanish.", "The ground state's bands, in r²SCAN, touch or overlap only slightly, and that functional can close a real gap."]}, "run_times": {"this_property": ["r²SCAN single point with electric field gradients, 2 runs (10 atoms, spin-polarised): 94 s (972 k-points) and 2.9 min (2,048 k-points) on 16 vCPUs (Intel Xeon).", "r²SCAN single point (10 atoms, 486 k-points, spin-polarised): 46 s on 16 vCPUs (Intel Xeon).", "Together these used 83 vCPU-minutes."]}}